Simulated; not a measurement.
{"formula": "CaSc2Mg", "space_group": "P4mm", "property": "magnetic ground state among collinear orders", "method": {"name": "r²SCAN", "program": "our DFT code", "known_error": "On metals with no moment on V to Ni or in an f shell in our tests, it told rightly whether a magnet has a net moment or is an antiferromagnet in 4 of 7, gave moments to 7 of 18 that have no magnetic order, and made weak magnets' moments several times too large. Its competing phases and elements may have used any of our builds. Put on one zero, their energies agreed within 0.13 meV per atom in nine of ten, but about one magnetic run in fifty ended in another state."}, "notes": ["The moments are spins alone, and a site's is that within a sphere whose radius is about 0.4 of its atom's shortest bond.", "A label such as Sc1 counts that element's sites, in the structure's order.", "r²SCAN can give a metal moments that are too large, or that the real one lacks, and can choose the wrong order."], "caution": "Some of these results are doubtful; see the notes after them.", "values": {"magnetic_order": "ferromagnetic", "kind_of_order_is_decided_in_this_method": false, "net_moment_μB_per_formula_unit": 1.22, "magnetisation_T": 0.13, "site_moments_μB": {"Sc1": 0.35, "Sc2": 0.43}, "spin_polarisation_at_fermi_level_percent": -19, "list_of_orders": [{"order": "parallel spins", "energy_meV_per_magnetic_atom": 0}, {"order": "spins opposed in none of the Sc1–Sc2 pairs at 3.20 Å, none of the Sc1–Sc1 pairs at 3.50 Å, none of the Sc2–Sc2 pairs at 3.50 Å and all of the Sc1–Sc2 pairs at 7.50 Å", "energy_meV_per_magnetic_atom": 4.8}, {"order": "spins opposed in half of the Sc2–Sc2 pairs at 3.50 Å (0.3 μB on only half of the Sc)", "energy_meV_per_magnetic_atom": 23}]}, "structure": {"cell": {"a": 3.494, "c": 9.142}, "sites": [["Ca", "1a", 0, 0, 0], ["Sc", "1a", 0, 0, 0.481], ["Sc", "1b", 0.5, 0.5, 0.704], ["Mg", "1b", 0.5, 0.5, 0.2642]], "relaxed_in": "r²SCAN", "starting_structure": "a calculated one from the Alexandria database"}, "ground_state": {"method": "r²SCAN", "program": "our DFT code", "energy_above_hull_meV_per_atom": 102}, "repeats": [{"of": "relaxation and ground state", "report": ["VASP relaxed CaSc₂Mg again in r²SCAN, from our DFT code's structure but with its own starting spins, with VASP's own PAW files and energies of the elements. Our DFT code's values are in brackets.", "It has space group P4mm, with a = 3.491 Å (3.494 Å), c = 9.140 Å (9.142 Å), and no atom shifted by more than 0.003 Å within the cell.", "Formation energy: 0.052 eV per atom (0.052).", "Volume: 27.84 Å³ per atom (27.90).", "Gap: 0.00 eV (0.00).", "Net moment: 1.21 μB per formula unit (1.22).", "Largest site moment: 0.43 μB (0.43).", "Magnetism: undecided, since the lowest states are too close to rank with confidence. One has opposed spins and no net moment, and the results here are for another, which is ferromagnetic, with a net moment of 1.21 μB per formula unit (μ₀M = 0.127 T). The moments within atomic spheres, whose radii are about 0.4 of each atom's shortest bond and so grow with it, are Sc1 0.34, Sc2 0.43 μB.", "This is the lowest state found from 11 collinear starts. On the structure relaxed from parallel spins, rougher runs with fewer k-points give the states these energies in meV per Sc, by the share of pairs that are opposed: parallel, 0; none of Sc1–Sc2 at 3.20 Å, none of Sc1–Sc1 at 3.49 Å, none of Sc2–Sc2 at 3.49 Å and all of Sc1–Sc2 at 7.52 Å, +2.7; half of Sc2–Sc2 at 3.49 Å (0.3 μB on only half of the Sc), +22. With each relaxed and with the full k-points, the best other state lies 0.8 meV per Sc higher. The list leaves out further states, from +27 up."], "run_times": {"this_calculation": ["VASP, r²SCAN single point, 10 runs (light settings): from 43 s (4 atoms, 50 k-points, spin-polarised) to 41 min (16 atoms, 64 k-points, spin-polarised) on 4 vCPUs (AMD EPYC), summing to 91 min.", "VASP, r²SCAN single point, 4 runs (spin-polarised): from 5.8 min (8 atoms, 128 k-points, light settings) to 19 min (16 atoms, 64 k-points, light settings) on 16 vCPUs (AMD EPYC), summing to 41 min.", "The learned potential PET-OMat, finite-difference Hessian to precondition DFT's relaxation, 3 runs: from 9 s (8 atoms) to 10 s (4 atoms) on 4 vCPUs (AMD EPYC), summing to 29 s.", "VASP, r²SCAN relaxation, 3 runs (spin-polarised): from 4.8 min (4 atoms, 196 k-points, 3 steps) to 21 min (8 atoms, 484 k-points, 4 steps) on 16 vCPUs (AMD EPYC), summing to 34 min.", "VASP, r²SCAN single point with band energies (4 atoms, 968 k-points, bands at 121 k-points, spin-polarised): 5.9 min on 16 vCPUs (Intel Xeon).", "Together these used 28 vCPU-hours."]}}], "notes_on_the_results": {"notes": ["By their coarse meshes of k-points, the list's energies can be several meV off.", "The polarisation is averaged over about 0.1 eV, and is negative since it favours the minority spin.", "The magnetic order is undecided, since the lowest states are too close to rank with confidence. One of them has opposed spins and no net moment, and the values are for another.", "This is the lowest state found from 11 collinear starts. The list's distances and energies, per Sc, are from rougher runs with fewer k-points, on the structure relaxed from parallel spins. With the two compared states relaxed and with the full k-points, the best other state lies 0.7 meV per Sc higher. The list leaves out further states, from +26 up."]}}